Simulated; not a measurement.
{"formula": "CaPdAuGa2", "space_group": "P4/nmm", "property": "Mössbauer parameters", "of": {"nucleus": "197Au"}, "method": {"name": "r²SCAN", "program": "dft", "known_error": "Those of linear gold(I) were 11 to 38% too small, and those of square-planar gold(III) up to 1.9 mm/s off, most of all where the measured one is near zero."}, "notes": ["Spin–orbit coupling is left out, which can move the gradients at and beside Au. In our tests it moved some heavy elements' by next to nothing, and Bi's in Bi₂Se₃ by over half.", "The line was fitted to shifts from −1.47 to +2.45 mm/s, so one outside that range may be further off."], "structure": {"origin_choice": 2, "cell": {"a": 4.175, "c": 11.08}, "sites": [["Ca", "2c", 0.25, 0.25, 0.2499], ["Pd", "2a", 0.75, 0.25, 0], ["Au", "2c", 0.25, 0.25, 0.6449], ["Ga", "2b", 0.75, 0.25, 0.5], ["Ga", "2c", 0.25, 0.25, 0.8739]], "relaxed_in": "r²SCAN", "starting_structure": "a calculated one from the Open Quantum Materials Database"}, "values": {"sites": {"Au": {"isomer_shift_mm_per_s": null, "quadrupole_splitting_mm_per_s": -0.77, "Vzz_1e21_V_per_m2": -7.3, "asymmetry": 0, "Vzz_axis": "along c (towards a neighbouring Ga)"}}}, "ground_state": {"method": "r²SCAN", "program": "dft", "energy_above_hull_meV_per_atom": 22, "magnetic_order": "none"}, "notes_on_the_results": {"notes": ["The parameters are for atoms at rest. Velocities are for the γ ray of 77.3 keV. The splitting has the sign of eQVzz, for the ground level's tabulated quadrupole moment Q of +547 mb (Stone, IAEA, INDC(NDS)-0833, 2021).", "At Au the isomer shift comes out as +4.93 mm/s.", "By Löwdin's projections in the DFT code, Au's d orbitals hold 9.56 electrons, and dxy + dx²−y² − (dxz + dyz)/2 − dz² is +0.02, with z along the axis of Vzz. These counts move charge from anions to cations, so they compare only between sites with like neighbours, and to about 0.03 electron. A positive imbalance makes Vzz more positive, but uneven p orbitals, which aren't counted, often outweigh it.", "The isomer shift is against a source in Pt, from the density at the nucleus by a straight line that is fitted to the measured shifts of 12 sites. It misses those by nearly a fifth of their range, so the shift isn't given as a value."]}, "run_times": {"this_property": ["r²SCAN single point with electric field gradients (10 atoms, 1,960 k-points): 2.5 min on 4 vCPUs (Intel Xeon).", "r²SCAN single point with electric field gradients on a coarser k-mesh as a check (10 atoms, 968 k-points): 59 s on 4 vCPUs (Intel Xeon).", "r²SCAN single point (10 atoms, 432 k-points): 25 s on 4 vCPUs (AMD EPYC).", "Together these used 16 vCPU-minutes."]}}